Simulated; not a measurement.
{"formula": "Rb3Ce2NdS6", "space_group": "C2/m", "property": "magnetic ground state among collinear orders", "method": {"name": "r²SCAN+rVV10", "program": "our DFT code", "known_error": "On compounds of Ce, Yb and the actinides in our tests, it told rightly whether a magnet has a net moment or is an antiferromagnet in 29 of 41, and gave moments to 30 of 43 that have no magnetic order. Its competing phases and elements may have used any of our builds. Put on one zero, their energies agreed within 0.13 meV per atom in nine of ten, but about one magnetic run in fifty ended in another state."}, "notes": ["The moments are spins alone, and a site's is that within a sphere whose radius is about 0.4 of its atom's shortest bond.", "Nd is calculated as trivalent, with its 4f electrons held in the core, so their moment and levels are left out. Its PAW file is pslibrary's, regenerated with an added f projector that was set by agreement with VASP.", "r²SCAN leaves the 4f electron of trivalent Ce at the Fermi level, which can make an insulator a metal. A partly filled 4f shell has several states in r²SCAN, and a calculation can end in one that is up to 0.1 eV per atom above the lowest.", "Beside the open 4f shell of trivalent Ce, Eu or Yb, the gap in r²SCAN+rVV10 usually opens at the 4f levels, and was 4 to 8 times too narrow in our tests on five oxides.", "The moment on Ce is the spin alone, without the orbital moment, which opposes the spin and is usually larger."], "caution": "Some of these results are doubtful; see the notes after them.", "structure": {"cell": {"a": 7.318, "b": 12.675, "c": 7.993, "beta": 107.77}, "sites": [["Rb", "2a", 0, 0, 0], ["Rb", "4g", 0, 0.3333, 0], ["Ce", "4h", 0, 0.1667, 0.5], ["Nd", "2d", 0, 0.5, 0.5], ["S", "4i", 0.2344, 0, 0.6996], ["S", "8j", 0.2325, 0.3339, 0.6995]], "relaxed_in": "r²SCAN+rVV10", "starting_structure": "a calculated one from the Alexandria database"}, "values": {"magnetic_order_without_the_4f_moments_of_Nd": "ferromagnetic", "kind_of_order_is_decided_in_this_method": false, "net_moment_without_the_4f_moments_of_Nd_μB_per_formula_unit": 2.0, "magnetisation_without_the_4f_moments_of_Nd_T": 0.066, "site_moments_without_the_4f_moments_of_Nd_μB": {"Ce": 0.99}, "list_of_orders": [{"order": "spins opposed in none of the Ce–Ce pairs at 4.23 Å and all at 7.99 Å", "energy_meV_per_magnetic_atom": 0.0}, {"order": "parallel spins", "energy_meV_per_magnetic_atom": 0}, {"order": "spins opposed in 1/3 of the Ce–Ce pairs at 4.23 Å and none at 7.99 Å", "energy_meV_per_magnetic_atom": 0.1}, {"order": "spins opposed in 1/3 of the Ce–Ce pairs at 4.23 Å and all at 7.99 Å", "energy_meV_per_magnetic_atom": 0.2}, {"order": "spins opposed in all of the Ce–Ce pairs at 4.23 Å and none at 7.99 Å", "energy_meV_per_magnetic_atom": 0.5}]}, "ground_state": {"method": "r²SCAN+rVV10", "program": "our DFT code", "energy_above_hull_meV_per_atom": 0}, "notes_on_the_results": {"notes": ["By their coarse meshes of k-points, the list's energies can be several meV off.", "The magnetic order is undecided, since the lowest states are too close to rank with confidence. One of them has opposed spins and no net moment, and the values are for another.", "This is the lowest state found from 13 collinear starts. The list's distances and energies, per Ce, are from rougher runs with fewer k-points, on the structure relaxed from parallel spins. With the full k-points, and relaxed only where that promised a gain, the best other state lies within 0.1 meV per Ce of it. In the rougher runs, an opposed order at +0.5 meV per Ce has a gap in r²SCAN+rVV10 that is 0.10 eV wider than parallel spins'. The list leaves out further states, from +0.2 up."]}}